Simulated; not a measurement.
{"formula": "Mo3Mn", "space_group": "Cmmm", "property": "magnetic ground state among collinear orders", "method": {"name": "r²SCAN", "program": "dft", "known_error": "On metals of V to Ni other than oxides and halides in our tests, it told rightly whether a magnet has a net moment or is an antiferromagnet in 82 of 96, made strong magnets' net moments 14% too large on average, and gave moments to 13 of 22 that have no magnetic order. Its competing phases and elements may have used any of our builds. Put on one zero, their energies agreed within 0.13 meV per atom in nine of ten, but about one magnetic run in fifty ended in another state."}, "notes": ["The moments are spins alone, and a site's is that within a sphere whose radius is about 0.4 of its atom's shortest bond.", "A label such as Mo1 counts that element's sites, in the structure's order.", "Plain r²SCAN's moments in the antiferromagnetic metals that we tested were about right where the measured ones are large, but 1 to 2 μB too high where those are about 2 μB or less. Plain r²SCAN also gives moments, small or large, to many metals that have no magnetic order."], "caution": "Some of these results are doubtful; see the notes after them.", "values": {"magnetic_order": "antiferromagnetic", "kind_of_order_is_decided_in_this_method": true, "net_moment_μB_per_formula_unit": 0.0, "site_moments_μB": {"Mo1": [0.05, -0.05], "Mo2": [0.19, -0.19], "Mn": [3.32, -3.32]}, "list_of_orders": [{"order": "the ground state's order (spins opposed in half of the Mn–Mn pairs at 2.70 Å and none at 8.73 Å)", "energy_meV_per_magnetic_atom": -22}, {"order": "spins opposed in half of the Mn–Mn pairs at 2.70 Å and half at 8.73 Å", "energy_meV_per_magnetic_atom": -19.4}, {"order": "spins opposed in all of the Mn–Mn pairs at 2.70 Å and none at 8.73 Å", "energy_meV_per_magnetic_atom": -18.8}, {"order": "spins opposed in none of the Mn–Mn pairs at 2.70 Å and all at 8.73 Å", "energy_meV_per_magnetic_atom": -16.4}, {"order": "parallel spins", "energy_meV_per_magnetic_atom": 0}]}, "structure": {"cell": {"a": 3.158, "b": 4.371, "c": 8.767}, "sites": [["Mo", "2a", 0, 0, 0], ["Mo", "4l", 0, 0.5, 0.2539], ["Mn", "2d", 0, 0, 0.5]], "relaxed_in": "r²SCAN", "starting_structure": "a calculated one from the Alexandria database"}, "ground_state": {"method": "r²SCAN", "program": "dft", "energy_above_hull_meV_per_atom": 72}, "notes_on_the_results": {"notes": ["By their coarse meshes of k-points, the list's energies can be several meV off.", "Spins are opposed in half of the Mn–Mn pairs at 2.70 Å and in none at 3.16 Å. The spins form (010) layers 2.2 Å apart, two up and two down.", "This is the lowest state found from 12 collinear starts. The list's distances and energies, per Mn, are from rougher runs with fewer k-points, on the structure relaxed from parallel spins. With the two compared states relaxed and with the full k-points, this state lies 33 meV per Mn below parallel spins. The list leaves out further states, from −13.4 up.", "By our own fit to the orders' energies, the couplings compete. So a non-collinear order, which this search leaves out, may be lower.", "In its magnetic order, a distortion shifts atoms by up to 0.02 Å, which is averaged out in the structure that is given."]}}